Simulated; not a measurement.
{"formula": "LaYAuZn", "space_group": "P4mm", "property": "Bader charges", "method": {"name": "r²SCAN, with Bader's analysis of the density", "program": "our DFT code", "known_error": "In our tests on over 100 crystals, our DFT code's and VASP's mean charges of an element differed by 0.01 e in the median, and by about 0.3 e at most, in perchlorates, where our DFT code's match a calculation with all the electrons."}, "notes": ["A Bader charge is not an oxidation state: in a salt it's usually smaller, and in an alloy it also counts how the atoms share the space.", "Our own script averages the atoms' charges, and gives any maximum of the density on a bond between two like atoms of a non-metal or metalloid to those atoms.", "Electrons between the atoms, as in an electride, count as an atom's unless the density has a maximum there.", "The values leave out spin–orbit coupling."], "caution": "The crystal's structure or ground state is in some doubt; see the notes after the results.", "values": {"mean_charges_e": {"La": 1.27, "Y": 1.62, "Au": -1.67, "Zn": -1.22}, "mean_basin_volumes_Å3": {"La": 24.5, "Y": 16.4, "Au": 31.0, "Zn": 26.7}}, "structure": {"cell": {"a": 3.657, "c": 7.373}, "sites": [["La", "1a", 0, 0, 0], ["Y", "1a", 0, 0, 0.4993], ["Au", "1b", 0.5, 0.5, 0.7152], ["Zn", "1b", 0.5, 0.5, 0.274]], "relaxed_in": "r²SCAN", "starting_structure": "a calculated one from the Alexandria database"}, "ground_state": {"method": "r²SCAN", "program": "our DFT code", "energy_above_hull_meV_per_atom": 29, "magnetic_order": "ferromagnetic", "kind_of_order_is_decided_in_this_method": false}, "notes_on_the_results": {"notes": ["The remaining notes are on the crystal's structure and ground state.", "The magnetic order is undecided, since a rougher run with opposed spins, which are slight within the atomic spheres, ended near or below parallel spins and wasn't followed up. DFT often gives a metal weak moments that the real one lacks, so this one's may not be real."]}, "run_times": {"this_property": ["Our DFT code, r²SCAN single point with Bader charges (4 atoms, 2,028 k-points, spin-polarised): 2.6 min on 4 vCPUs (AMD EPYC)."]}}